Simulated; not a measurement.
{"formula": "CuGaTe2", "space_group": "I-42d", "property": "electric field gradients and quadrupole couplings", "method": {"name": "r²SCAN+rVV10", "program": "dft", "known_error": "In our tests on 74 crystals, 83 quadrupole couplings of various elements lay typically 10% from the measured ones, and within 25% four times in five, though small ones can be far off."}, "notes": ["The gradients are for atoms at rest. Vzz is the tensor's principal value of largest size. A coupling is the size of eQVzz/h, for the isotope's tabulated quadrupole moment Q (Stone, IAEA, INDC(NDS)-0833, 2021).", "Spin–orbit coupling is left out, which can move the gradients at and beside Te. In our tests it moved some heavy elements' by next to nothing, and Bi's in Bi₂Se₃ by over half.", "The remaining notes are on the crystal's structure and ground state.", "r²SCAN+rVV10 puts Cu's and Ag's filled d levels too high, so such a compound's gap is typically 0.6 to 1.1 eV too narrow, and can close.", "With spin–orbit coupling a gap in r²SCAN+rVV10 is usually too narrow, so it needn't be nearer the real one than the gap without."], "caution": "The crystal's structure or ground state is in some doubt; see the notes after the results.", "structure": {"cell": {"a": 6.002, "c": 11.954}, "sites": [["Cu", "4a", 0, 0, 0], ["Ga", "4b", 0, 0, 0.5], ["Te", "8d", 0.2382, 0.25, 0.125]], "relaxed_in": "r²SCAN+rVV10", "starting_structure": "a calculated one from the Materials Project"}, "values": {"sites": {"Cu": {"Vzz_1e21_V_per_m2": 0.34, "asymmetry": 0.0, "Vzz_axis": "along c", "isotope": "63Cu", "quadrupole_coupling_size_MHz": 1.79, "highest_NQR_line_MHz": 0.893}, "Ga": {"Vzz_1e21_V_per_m2": 0.0}, "Te": {"Vzz_1e21_V_per_m2": -26.9, "asymmetry": 0.73}}}, "ground_state": {"method": "r²SCAN+rVV10", "program": "dft", "energy_above_hull_meV_per_atom": 0, "magnetic_order": "none"}, "notes_on_the_results": {"notes": ["By Löwdin's projections, Cu's d orbitals hold 9.84 electrons, and dxy + dx²−y² − (dxz + dyz)/2 − dz² is +0.01, with z along the axis of Vzz. These counts move charge from anions to cations, so they compare only between sites with like neighbours, and to about 0.03 electron. A positive imbalance makes Vzz more positive, but uneven p orbitals, which aren't counted, often outweigh it.", "At Ga, Vzz is under 0.005 in size, and is counted as zero.", "The remaining notes are on the crystal's structure and ground state.", "Learned potentials relaxed some other structures of this formula and put them higher, and DFT didn't calculate them, so one may still be lower."]}, "run_times": {"this_property": ["r²SCAN+rVV10 single point with electric field gradients (8 atoms, 200 k-points): 23 s on 4 vCPUs (AMD EPYC).", "r²SCAN+rVV10 single point (8 atoms, 200 k-points): 25 s on 4 vCPUs (AMD EPYC).", "Together these used 3.2 vCPU-minutes."]}}